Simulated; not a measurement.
{"formula": "Mg2ZrAg", "space_group": "P4/mmm", "property": "altermagnetism and spin splitting", "method": {"name": "r²SCAN", "program": "dft", "known_error": "Its classing of a given order agreed with a second analysis for all 137 antiferromagnets in our tests, so it is as sure as the calculated order and structure."}, "notes": ["In the calculated order, spins are opposed in half of the Zr–Zr pairs at 3.10 Å and in half at 4.39 Å. The real crystal's pattern can be another.", "The remaining notes are on the crystal's structure and ground state.", "r²SCAN can give a metal moments that are too large, or that the real one lacks, and can choose the wrong order."], "caution": "The crystal's structure or ground state is in some doubt; see the notes after the results.", "values": {"is_altermagnet": false, "largest_spin_moment_within_a_sphere_μB": 0.48}, "structure": {"cell": {"a": 3.103, "c": 8.431}, "sites": [["Mg", "2g", 0, 0, 0.2792], ["Zr", "1c", 0.5, 0.5, 0], ["Ag", "1d", 0.5, 0.5, 0.5]], "relaxed_in": "r²SCAN", "starting_structure": "a calculated one from the Alexandria database"}, "ground_state": {"method": "r²SCAN", "program": "dft", "energy_above_hull_meV_per_atom": 51, "magnetic_order": "antiferromagnetic", "kind_of_order_is_decided_in_this_method": false}, "notes_on_the_results": {"notes": ["It isn't an altermagnet, since a translation takes one spin's atoms to the other's, which makes the two spins' bands the same at every k-point. None of the orders that were searched is one.", "The remaining notes are on the crystal's structure and ground state.", "The magnetic order is undecided, since the lowest states are too close to rank with confidence.", "In its magnetic order, a distortion shifts atoms by up to 0.03 Å, which is averaged out in the structure that is given."]}}